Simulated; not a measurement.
{"formula": "Ba3Pt2Sn4", "space_group": "C2/m", "property": "orbital make-up of the electronic states", "method": {"name": "r²SCAN, with Löwdin's projections of the states", "program": "our DFT code", "known_error": "In our tests on 61 crystals, our DFT code and VASP agreed within 0.05 eV on a centre and 1 point on a share nine times in ten, but another choice of orbitals often changes a share by 10 to 60% of itself, and typically moves a centre by 0.1 eV, or by 0.3 for an early metal's d and 0.7 for a metal's p."}, "notes": ["Our DFT code projects the states on free atoms' orbitals, made orthogonal by Löwdin's method, and our own script averages over energy, so counts and shares are approximate.", "A shell's centre is the mean energy of the middle 80% of its filled states, over all its element's atoms, and its marks are the means around their 10% and 90% points. Its count includes its share of the bonds, so a formally empty shell has one too.", "Energies are from the Fermi level, and states are counted down to −12 eV, or −17 for Ba 5p, Sn 5s and Sn 5p. A shell may have gaps between its marks, so its centre is a mean and needn't be a level. Weight in a distant band can pull a mark far out, and the centre too.", "Densities of states are of both spins, and are converged to about 5%, except beside narrow peaks and in dips. Those at the Fermi level are averaged over about 0.1 eV, so beside a steep edge they take in its tail.", "The rest of the states lies in shells that aren't named, such as most elements' outer s, or in no orbital, as between the atoms. Most metals' empty p shells aren't projected on, so their neighbours' counts and shares take in part of that weight.", "The empty d shell of Ba is projected on for the shares, and not for the counts.", "The d shell of Ba is wide enough to take in part of the neighbours' states, so its weight at the Fermi level can be too high.", "These states are calculated without spin–orbit coupling, which would split Ba 5p, Pt 5d and Sn 5p."], "values": {"filled_shells": {"Ba 5p": {"electrons_per_atom": 6.0, "centre_eV": -13.95, "lower_mark_eV": -14.3, "upper_mark_eV": -13.6}, "Pt 5d": {"electrons_per_atom": 9.2, "centre_eV": -3.19, "lower_mark_eV": -4.4, "upper_mark_eV": -1.9}, "Sn 5s": {"electrons_per_atom": 1.6, "centre_eV": -7.3, "lower_mark_eV": -9.0, "upper_mark_eV": -2.7}, "Sn 5p": {"electrons_per_atom": 3.2, "centre_eV": -2.36, "lower_mark_eV": -5.9, "upper_mark_eV": -0.5}}, "states_at_the_fermi_level_per_eV_per_atom": 0.56, "mean_states_per_eV_per_atom_in_ranges_from_the_fermi_level": {"−1.5 to 0 eV": 0.57, "−0.3 to 0 eV": 0.5, "0 to 0.3 eV": 0.52, "0 to 1.5 eV": 0.49}, "shares_at_the_fermi_level_percent": {"Sn 5p": 44, "Ba 5d": 32, "Pt 5d": 12, "Sn 5s": 4, "the rest": 8}, "states_at_the_fermi_level_per_eV_per_atom_of_its_element": {"Ba 5d": 0.54, "Pt 5d": 0.3, "Sn 5s": 0.048, "Sn 5p": 0.56}}, "structure": {"cell": {"a": 12.566, "b": 4.759, "c": 9.801, "beta": 108.27}, "sites": [["Ba", "2a", 0, 0, 0], ["Ba", "4i", 0.4005, 0, 0.3153], ["Pt", "4i", 0.3168, 0, 0.6787], ["Sn", "4i", 0.1469, 0, 0.4226], ["Sn", "4i", 0.2809, 0, 0.9292]], "relaxed_in": "r²SCAN", "starting_structure": "a calculated one from the Alexandria database"}, "ground_state": {"method": "r²SCAN", "program": "our DFT code", "energy_above_hull_meV_per_atom": 45, "magnetic_order": "none"}, "notes_on_the_results": {"notes": ["Within 1.5 eV of the Fermi level the density of states, per eV and atom and averaged over about 0.1 eV, is highest (0.76) at −1.10 eV. Within 1.5 eV of the Fermi level it is lowest (0.41) at +0.55 eV."]}, "run_times": {"this_property": ["Our DFT code, r²SCAN single point with density of states, 2 runs (9 atoms, 256 k-points, 1,575-point k-mesh for the density of states): 54 to 58 s each on 16 vCPUs (AMD EPYC).", "Of these, the runs added for the analysis of the shells (methods run: r²SCAN) used 15 vCPU-minutes.", "Of these, the runs added for the analysis of the Fermi level (methods run: r²SCAN) used 14 vCPU-minutes.", "A calculation may also rest on runs that weren't added for it."]}}